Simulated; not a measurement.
{"formula": "AgNiFeF6", "space_group": "P-31c", "property": "altermagnetism and spin splitting", "method": {"name": "r²SCAN+U (U = 2.4 eV on Ni and 2.5 eV on Fe)", "program": "dft", "known_error": "Its classing of a given order agreed with a second analysis for all 137 antiferromagnets in our tests, so it is as sure as the calculated order and structure."}, "notes": ["These values belong to the calculated collinear order, which may well not be the real one, and another order would have others.", "The remaining notes are on the crystal's structure and ground state.", "In our tests on five chlorides and bromides, the gap in r²SCAN with a U was up to 1.5 eV too narrow. We have tested no fluoride, whose gap may be several eV too narrow.", "r²SCAN+U can choose the wrong magnetic order, or give one to a crystal that really has none."], "caution": "The crystal's structure or ground state is in some doubt; see the notes after the results.", "structure": {"cell": {"a": 5.275, "c": 10.195}, "sites": [["Ag", "2b", 0, 0, 0], ["Ni", "2c", "1/3", "2/3", 0.25], ["Fe", "2d", "2/3", "1/3", 0.25], ["F", "12i", 0.0086, 0.3745, 0.6457]], "relaxed_in": "r²SCAN+U (U = 2.4 eV on Ni and 2.5 eV on Fe)", "starting_structure": "a calculated one from the Alexandria database"}, "values": {"is_altermagnet": false, "largest_spin_moment_within_a_sphere_μB": 4.08}, "ground_state": {"method": "r²SCAN+U", "program": "dft", "energy_above_hull_meV_per_atom": 34, "magnetic_order": "antiferromagnetic", "kind_of_order_is_decided_in_this_method": false}, "notes_on_the_results": {"notes": ["In the calculated order, spins are opposed in all of the Fe–Ni pairs at 3.05 Å. The real crystal's pattern can be another.", "It isn't an altermagnet, since an inversion takes one spin's atoms to the other's, which makes the two spins' bands the same at every k-point. None of the orders that were searched is one.", "The remaining notes are on the crystal's structure and ground state.", "The magnetic order is undecided, since the lowest states are too close to rank with confidence."]}}